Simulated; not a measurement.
{"formula": "YCoC", "space_group": "P4_2/mmc", "property": "surface energy and work function", "of": {"face": "(0 0 1)", "termination": "half a plane of Y, with CoC at 1.74 Å beneath it as cut"}, "method": {"name": "r²SCAN on a slab", "program": "dft", "known_error": "In our r²SCAN tests on four faces of Fe and Ni, work functions were 0.25 to 1.0 eV too low, and Fe's mean surface energy matched measurement; other magnets' are untested."}, "notes": ["The slab was started in the crystal's magnetic order, and no other was tried at the face.", "The surface stress is rough: in our test on one face of a metal, it went from 0.8 to 1.9 N/m with the mesh and the thickness.", "The moments are sizes, for each element's outermost atoms, however deep those lie. Each is within a sphere whose radius is about 0.4 of its atom's shortest bond, so a change in that bond at the face changes the value by that alone.", "The cut leaves half of one plane on each side, and a face that ends in a whole plane can have very different values.", "The slab is bare and stoichiometric. A learned potential (PET-OMat) chose its cut and starting positions, from which r²SCAN relaxed it. A reconstruction may have been missed, and no other thickness was tried.", "The remaining notes are on the crystal's structure and ground state.", "r²SCAN can give a metal moments that are too large, or that the real one lacks, and can choose the wrong order."], "structure": {"cell": {"a": 3.632, "c": 6.946}, "sites": [["Y", "2e", 0, 0, 0.25], ["Co", "2b", 0.5, 0.5, 0], ["C", "2c", 0, 0.5, 0]], "relaxed_in": "r²SCAN", "starting_structure": "a calculated one from the Materials Project", "slab": {"atoms": 48, "thickness_A": 13.9, "surface_cell": {"a": 7.26, "b": 7.26, "gamma": 90.0}}}, "values": {"surface_energy_J_per_m2": 2.16, "work_function_eV": 1.97, "tensile_surface_stress_averaged_over_directions_N_per_m": 0.9, "outer_atoms_move_out_from_slab_middle_A": {"Y": -0.26}, "moment_within_spheres_of_topmost_atoms_μB": {"Co": 1.33}, "their_moment_within_spheres_in_the_crystal_μB": {"Co": 1.34}}, "ground_state": {"method": "r²SCAN", "program": "dft", "energy_above_hull_meV_per_atom": 0, "magnetic_order": "antiferromagnetic"}, "notes_on_the_results": {"notes": ["The cut breaks 30.3 Y–Co (3.10 Å), 22.7 Y–Y (3.47 to 3.63 Å) and 15.2 Y–C (2.51 Å) bonds per nm², for the two new faces together.", "Another cut of this face gives 2.24 J/m², as the mean of its two sides.", "Another cut of this face gives 1.92 J/m²."]}, "run_times": {"this_property": ["The learned potential PET-OMat, first guess at the structure, which DFT may not use (24 atoms): 10 s on 4 vCPUs (Intel Xeon).", "The learned potential PET-OMat, screening and relaxations of candidate slabs, 4 runs: from 74 s (at most 96 atoms, 1 face) to 6.0 min (at most 96 atoms, 7 faces) on 16 vCPUs (AMD EPYC), summing to 12 min.", "r²SCAN relaxation in a fixed cell, 6 runs (spin-polarised, cell with vacuum): from 86 s (48 atoms, 25 k-points, 5 steps) to 10 min (96 atoms, 15 k-points, 9 steps) on 16 vCPUs (AMD EPYC), summing to 25 min.", "r²SCAN single point, 10 runs (spin-polarised): from 2.1 min (24 atoms, 640 k-points) to 11 min (96 atoms, 35 k-points, cell with vacuum) on 16 vCPUs (AMD EPYC), summing to 48 min.", "Together these used 23 vCPU-hours.", "These runs were for 6 cuts of its faces together."]}}